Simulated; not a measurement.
{"film": "amorphous InGaZnO₄ of low density (5.53 g/cm³)", "defect": "a proton", "series": "Protons in whole cells of amorphous In–Ga–Zn oxides, from film to film", "method": "Plane-wave PAW DFT in our DFT code, at the one k-point (¼, ¼, ¼) and at the film's own fixed lattice. r²SCAN found the structures, with the middle of a smooth cutoff at 330 eV in the searches and then at 540 eV. HSE06, DD-PBE0 and HISS are single points at those structures, at 510 eV. DD-PBE0 has 1/ε∞ = 0.292 of exact exchange, by the film's calculated ε∞, and HISS is a double range-separated hybrid. An even number of electrons was relaxed without spin, and then tested for a lower magnetic state in r²SCAN, but not in the hybrids. \"HSE06, relaxed\" has each structure converged again in HSE06. The search alone was at the k-point (½, ½, ½). A site is named by the metals about its O in the perfect film. The proton was relaxed from three starts on every O, and from more on the lower ones, with no anneal of the film. The hydride was relaxed in holes throughout the cell, and again about the lowest. A minimum or a hop wasn't kept if its atoms that move over 0.5 Å are 20 or more, and form a chain across the cell, and so join their own images. A glass can relax for good when it's disturbed. So at low or limiting minima the defect was undone and the film relaxed, and any gain of over 0.05 eV was added back there, and at each minimum that is nearer to that film than to the first. That test can miss a gain, so a low site may still owe some of its depth to one. It can also find a gain that a form hadn't taken, which puts that form too high. At −1, H was also searched throughout the cell as a hydroxyl beside two electrons that metals trap, mostly by drawing two metals together as the O between them made way. That search was at (¼, ¼, ¼), and passed over any form whose undoing left the glass itself lower. Each such form has its own correction for images. It had no hops, so how fast it arises is unknown. Hops between those minima were then tried in rounds, the likeliest to carry the flow first, by nudged elastic bands or from guessed saddles, and each saddle was converged and relaxed down both sides. It gets the lesser of their gains, and lies no lower than either. A converged elastic band also joins its own ends, at its top, and a low one that failed to was run longer, with twice the images. A band can step over a narrow saddle or a gain, or pass through a minimum or a hop that spans the cell, and so may join its ends too low. The search paired only minima whose O lie within 3.5 Å in the perfect film, and tried at most two hops between two O. But the film can shift two O together, so a last stage also allowed pairs whose O lie further apart, and any hop that was guessed to be low. It tried those that were likely to lower the way across, in up to six rounds. The long-range barrier is the top of the lowest way that was found from a site to its own periodic image, over the cell's lowest site, without the zero-point energy. The diffusivity D is that of one defect in equilibrium on the whole periodic network, as the mean of three axes. The search aims at the lowest way in any direction, so D is often that of one channel, which repeats from cell to cell. Rates are from harmonic transition-state theory with quantum modes and no thermal expansion, times Skodje and Truhlar's tunnelling factor for a parabolic barrier. A prefactor is one saddle's rate divided by exp(−barrier/kT), so it includes the zero-point energy, which the barrier leaves out. Every method's rate has r²SCAN's prefactor, in which any other mode within 15 cm⁻¹ of zero counts as 15. The modes are the whole cell's, at the search's settings. A site's share of the time includes its vibrations' free energy, and a rate from the lowest site counts only for that site's share. Only the sites and saddles that matter most were converged at 540 eV, and have their own hybrids and modes. The rest keep the search's energies, moved as those moved on average, though a hybrid can reorder them by a few tenths of an eV. A linear fit of ours, of the hybrids' energies to interatomic distances, then picked any further minima of charge +1 that a hybrid might put under the lowest, and up to three of those were converged too. One was passed over if it lay in another relaxed film, or if its own or a neighbour's undoing showed a gain in r²SCAN, or by that fit one of over half its depth in a hybrid. No value is the fit's. It also picked saddles to converge, where their assumed heights made a hybrid's way across seem too low or too high. A step's free energy is never taken as lower than that of either end. Where unconverged minima more than halved D in that way, the weightiest were converged too. A missed hop would make D too low, and a missed deeper site too high. A real film also has rarer and deeper sites than one cell, and other defects that trap, so fewer defects should move more slowly there. A formation energy has the Fermi level at the same method's conduction edge, with the atoms at rest, counts O from ½O₂ and H from ½H₂, and has Kumagai and Oba's correction for a charge's images, as the mean over the cell's converged structures at that charge. The level is the Fermi level at which the lowest forms that were found at the two charges tie, wherever they lie in the cell. It's counted from that edge, so one in the gap is negative. D at the edge is for the Fermi level at the conduction edge, if the proton freely becomes the cell's lowest hydride or, where that was searched, its lowest hydroxyl beside two trapped electrons, which are assumed not to move. It counts H's own three modes in each. A hydride can in fact hop, which may raise it by several decades where the (+1/−1) level is in the gap, while a lower form at −1 would lower it. In, Ga and Zn count as bonded to O within 2.65, 2.35 and 2.5 Å, and to H within 2.45, 2.2 and 2.25. A bond to O is broken or made if it passes that by 0.15 Å on both sides.", "film's_making": "The film is modelled by 8 cubic, periodic and stoichiometric cells of 168 atoms, with no surface and no hydrogen of their own. A learned potential cooled each from a melt, at 10 K/ps from 1,900 to 700 K, in a swollen box that it then released, which left it less dense, with wider voids. r²SCAN relaxed the cells to zero pressure, though a cube keeps a shear stress of about 1 GPa, and aged them: it put a vacancy (neutral, and +2) or a proton at each O, or a hydride beside each metal atom, relaxed, undid that and relaxed again, and kept any form that was over 0.04 eV lower with no O–O or metal–metal bond. A wider search can still find lower ones. A sputtered or ALD film isn't made so, and its structure may differ.", "known_errors": "In six cells of different compositions, r²SCAN's search went on with more starts at every O and about 70% more hops, but within its limits on which minima it pairs. That moved the barrier by at most 0.04 eV (3%), and D at 300 °C by at most 0.4 of a decade. An anneal by a learned potential, of 32 ps at up to 900 K, then led to a deeper site in two, by 0.12 and 0.18 eV (9 and 15% of the barrier, and about a decade in D), or in all six, by up to 0.5, if changes that span the cell count. In 14 cells the lowest site and the two weightiest saddles were converged again in a cell eight times as large, in r²SCAN at the lower cutoff and with no new search. The heights of 27 saddles moved by 0.12 eV (root mean square; 9% of the mean barrier), and by up to 0.3, while 1 didn't converge. None of those cells was of lowered density. Some of a site's depth in a hybrid may be a gain of the film's that r²SCAN lacks. The remaining tests were of single hops in such films. At the full cutoff and with opposite finite differences, 12 hops' r²SCAN prefactors moved by 0.08 of a decade (root mean square; 20%), but the harmonic approximation itself wasn't tested. At the same structures, 31 r²SCAN barriers differed in VASP by 0.05 eV (root mean square; 6%). Against the RPA at the same structures, 36 barriers of defects with H were on average 12% lower in r²SCAN, and 7 to 8% in HSE06 and DD-PBE0, while HISS's scattered by 12%. For 24 of bare vacancies, the root mean square difference was 5% in HSE06 and DD-PBE0, 10% in r²SCAN and 14% in HISS.", "lab_check": "For H⁺ in crystalline In₂O₃, HSE06's diffusivity at 450 °C was 6 times the measured one, within our bar of 30 times, but its activation energy was 44% (0.21 eV) too high, which misses our bar of 25%. In amorphous InGaZnO₄, HSE06's diffusivity (a geometric mean of eight cells) was off from four measured ones by a factor of 12 (from the logarithms' root mean square), within the bar of 30, being about 12 times too low at 100 °C and 19 times too high at 400. Its activation energy was 54% (0.44 eV) over the slope through those four, which misses the bar of 25%, and the other methods' were 46 to 68% over. The search was widened after the first comparison, in which HSE06 had a factor of 14 and 61%. The four are from one study, by way of a later paper's figure, of films rich in H whose ratio we took to be 1:1:1, and don't lie on one line: deuterium's slope up to 200 °C is 0.89 eV, and H's from 300 °C is 1.29. In crystalline ZnO, where we set no bar as measured slopes disagree, HSE06's diffusivity at 300 °C was about 85 times two measured ones, which traps may lower. Models of films' anneals and transistors' drift that were built on like calculations have missed their tests against measurements.", "cell": {"name": "cell 3", "atoms": "In24 Ga24 Zn24 O96", "side_Å": 13.13, "film's_density_g/cm³": 5.53, "defects_per_cm³": "4e+20"}, "search": "432 relaxations and 492 tried hops (42 of them in the last stage) gave 460 minima and 382 saddles that were kept. Of those, 6 sites and 16 tops were converged at 540 eV and kept, which in r²SCAN at 300 °C have 99% of the defect's time and 73% of the resistance. The main ones are given.", "lowest_sites": [{"site": "O 93 (InZn2)", "hydrogen": [{"nearest_O_Å": 0.989, "next_O_Å": 1.64, "between_those_O_Å": 2.61, "nearest_O's_metals": "Zn at 1.88 Å (4 O), Zn at 1.93 Å (4 O)", "Bader_charge_e": 0.63}], "film's_change": {"furthest_move": "O by 1.68 Å", "move_over_0.5_Å": "6 O, 3 Zn and 2 In", "bonds_broken": "3 In–O and 1 Zn–O", "bonds_made": "1 In–O and 3 Zn–O"}, "over_the_lowest_eV": {"r²SCAN": 0.0, "HSE06": 0.11, "DD-PBE0": 0.17, "HISS": 0.32, "HSE06, relaxed": 0.12}, "share_of_the_defect's_time_in_r²SCAN": {"100 °C": "91%", "400 °C": "73%"}}, {"site": "O 93 (InZn2)", "hydrogen": [{"nearest_O_Å": 0.981, "next_O_Å": 1.79, "between_those_O_Å": 2.71, "nearest_O's_metals": "Zn at 1.92 Å (4 O), Zn at 1.92 Å (4 O)", "Bader_charge_e": 0.62}], "film's_change": {"furthest_move": "O by 1.61 Å", "move_over_0.5_Å": "5 O, 5 Zn and 1 In", "bonds_broken": "3 In–O and 5 Zn–O", "bonds_made": "2 In–O and 4 Zn–O"}, "over_the_lowest_eV": {"r²SCAN": 0.06, "HSE06": 0.07, "DD-PBE0": 0.1, "HISS": 0.12, "HSE06, relaxed": 0.0}, "share_of_the_defect's_time_in_r²SCAN": {"100 °C": "4%", "400 °C": "13%"}}, {"site": "O 93 (InZn2)", "hydrogen": [{"nearest_O_Å": 1.02, "next_O_Å": 1.58, "between_those_O_Å": 2.59, "nearest_O's_metals": "Zn at 1.92 Å (4 O), Zn at 2.03 Å (5 O), In at 2.29 Å (5 O)", "Bader_charge_e": 0.64}], "film's_change": {"furthest_move": "Zn by 1.26 Å", "move_over_0.5_Å": "3 Zn and 1 O", "bonds_broken": "3 Zn–O", "bonds_made": "4 Zn–O"}, "over_the_lowest_eV": {"r²SCAN": 0.07, "HSE06": 0.0, "DD-PBE0": 0.0, "HISS": 0.0, "HSE06, relaxed": 0.0}, "share_of_the_defect's_time_in_r²SCAN": {"100 °C": "0%", "400 °C": "0%"}}], "lowest_way_across_in_r²SCAN": {"steps": 27, "sites": "O 75 (InGaZn), O 90 (In2Ga), O 136 (In3Zn), O 142 (In3), O 93 (InZn2), O 132 (InGaZn2), O 100 (GaZn2), O 137 (InZn3), O 100 (GaZn2), O 86 (Ga2), O 131 (GaZn2), O 167 (GaZn2), O 127 (GaZn2), O 75 (InGaZn)"}, "limiting_steps": [{"step": "the film rearranges about the defect", "top": "a saddle", "sites": ["InGaZn"], "H_moves_Å": 0.35, "film's_change": {"furthest_move": "Zn by 1.37 Å", "move_over_0.5_Å": "2 Zn and 1 O", "bonds_broken": "3 Zn–O", "bonds_made": "2 Zn–O"}, "hydrogen": [{"nearest_O_Å": 0.997, "next_O_Å": 1.81, "between_those_O_Å": 2.79, "nearest_O's_metals": "Ga at 1.85 Å (4 O), In at 2.26 Å (6 O)", "Bader_charge_e": 0.62}], "atoms_within_3.5_Å_of_the_moving_H_xyz": "H 0.00 0.00 0.00; O 0.20 -0.26 -0.94; O -0.05 0.61 1.70; Ga 1.51 -1.57 -0.85; Zn -1.26 1.92 0.86; O -2.03 1.55 -0.94; In -1.68 -0.32 -2.20; O 2.80 -0.83 0.21; O 0.45 2.93 0.32; O -2.44 -1.61 -0.77; Zn 2.73 0.77 1.10; Ga -1.11 0.19 3.14; In 1.71 2.65 -1.35", "imaginary_wavenumber_cm⁻¹": 83, "over_the_lowest_site_eV": {"r²SCAN": 1.33, "HSE06": 1.41, "DD-PBE0": 1.51, "HISS": 1.77, "HSE06, relaxed": 1.4}, "prefactor_from_r²SCAN's_lowest_site_THz": {"100 °C": 2.9, "200 °C": 2.5, "300 °C": 2.4, "400 °C": 2.3}, "share_of_the_network's_resistance_in_r²SCAN": {"100 °C": "21%", "400 °C": "10%"}}, {"step": "the proton moves to another O, with its O–H bond whole at the top", "top": "a saddle", "sites": ["GaZn2", "GaZn2"], "H_moves_Å": 1.3, "film's_change": {"furthest_move": "Zn by 1.39 Å", "move_over_0.5_Å": "4 Zn and 4 O", "bonds_broken": "5 Zn–O", "bonds_made": "1 In–O and 5 Zn–O"}, "hydrogen": [{"nearest_O_Å": 1.01, "next_O_Å": 1.74, "between_those_O_Å": 2.62, "nearest_O's_metals": "Zn at 1.91 Å (3 O), Ga at 1.95 Å (4 O), Zn at 2.13 Å (5 O)", "Bader_charge_e": 0.63}], "atoms_within_3.5_Å_of_the_moving_H_xyz": "H 0.00 0.00 0.00; O 0.87 0.49 -0.12; O -1.65 -0.07 -0.55; Zn -0.48 2.08 -0.55; Zn 1.45 -0.13 -1.84; Ga 2.16 0.40 1.34; Ga -2.62 -0.76 0.81; O 0.96 0.49 2.68; O -1.57 -1.63 2.08; O -1.00 2.67 1.18; Zn -2.05 0.15 -2.40; O -0.89 1.83 -2.43; O 1.38 -1.84 -2.51", "imaginary_wavenumber_cm⁻¹": 81, "over_the_lowest_site_eV": {"r²SCAN": 1.21, "HSE06": 1.25, "DD-PBE0": 1.32, "HISS": 1.48, "HSE06, relaxed": 1.25}, "prefactor_from_r²SCAN's_lowest_site_THz": {"100 °C": 0.22, "200 °C": 0.21, "300 °C": 0.2, "400 °C": 0.19}, "share_of_the_network's_resistance_in_r²SCAN": {"100 °C": "13%", "400 °C": "9%"}}, {"step": "the proton moves to another O, with its O–H bond whole at the top", "top": "a saddle", "sites": ["Ga3", "InGa2"], "H_moves_Å": 1.41, "film's_change": {"furthest_move": "Ga by 1.19 Å", "move_over_0.5_Å": "1 Ga and 1 In", "bonds_broken": "1 Ga–O", "bonds_made": "1 In–O and 1 Ga–O"}, "hydrogen": [{"nearest_O_Å": 0.988, "next_O_Å": 1.78, "between_those_O_Å": 2.53, "nearest_O's_metals": "Ga at 1.84 Å (4 O), Ga at 1.90 Å (4 O)", "Bader_charge_e": 0.63}], "atoms_within_3.5_Å_of_the_moving_H_xyz": "H 0.00 0.00 0.00; O 0.97 0.13 -0.13; O -1.23 1.17 0.56; Ga 1.04 1.88 0.45; Ga 2.16 -1.23 -0.71; Ga -1.43 0.81 2.32; O -2.15 -2.02 -0.13; O 1.02 -2.71 -0.74; Ga -0.79 -2.71 -1.15; In -3.05 0.09 -0.07; O -0.10 -0.17 3.13; O 1.10 2.09 2.28; O -1.02 -1.76 -2.69; O -2.77 -0.50 2.05", "imaginary_wavenumber_cm⁻¹": 112, "over_the_lowest_site_eV": {"r²SCAN": 1.3, "HSE06": 1.44, "DD-PBE0": 1.53, "HISS": 1.81, "HSE06, relaxed": 1.44}, "prefactor_from_r²SCAN's_lowest_site_THz": {"100 °C": 0.26, "200 °C": 0.22, "300 °C": 0.2, "400 °C": 0.2}, "share_of_the_network's_resistance_in_r²SCAN": {"100 °C": "10%", "400 °C": "10%"}}, {"step": "the proton turns on its O", "top": "a saddle", "sites": ["GaZn2"], "H_moves_Å": 2.07, "film's_change": {"furthest_move": "O by 0.75 Å", "move_over_0.5_Å": "1 O and 1 Zn", "bonds_broken": "1 Zn–O", "bonds_made": "2 Zn–O"}, "hydrogen": [{"nearest_O_Å": 0.969, "next_O_Å": 2.15, "between_those_O_Å": 2.85, "nearest_O's_metals": "Ga at 1.85 Å (4 O), Zn at 1.93 Å (4 O)", "Bader_charge_e": 0.58}], "atoms_within_3.5_Å_of_the_moving_H_xyz": "H 0.00 0.00 0.00; O -0.32 -0.28 0.87; O -0.92 -0.32 -1.92; Zn 0.89 -0.95 -1.73; Ga -0.07 1.27 1.84; Zn -2.03 -1.01 0.36; O 2.33 -0.39 -0.43; O -0.46 2.64 0.70; O 0.74 -2.80 -1.02; O 0.11 2.26 -2.31; O 1.70 1.81 2.09; Ga -1.26 1.23 -2.90; Zn 3.11 1.06 1.00; O -2.20 -2.54 -0.95", "imaginary_wavenumber_cm⁻¹": 238, "over_the_lowest_site_eV": {"r²SCAN": 1.3, "HSE06": 1.34, "DD-PBE0": 1.37, "HISS": 1.45, "HSE06, relaxed": 1.33}, "prefactor_from_r²SCAN's_lowest_site_THz": {"100 °C": 0.79, "200 °C": 0.94, "300 °C": 1.0, "400 °C": 1.1}, "share_of_the_network's_resistance_in_r²SCAN": {"100 °C": "8%", "400 °C": "2%"}, "sets_the_barrier_in": ["HSE06", "HSE06, relaxed"]}, {"step": "the film rearranges about the defect", "top": "a saddle", "sites": ["InGaZn"], "H_moves_Å": 0.19, "film's_change": {"furthest_move": "O by 1.04 Å", "move_over_0.5_Å": "1 O and 1 Ga", "bonds_broken": "1 Ga–O", "bonds_made": "1 Ga–O"}, "hydrogen": [{"nearest_O_Å": 0.985, "next_O_Å": 1.8, "between_those_O_Å": 2.62, "nearest_O's_metals": "Ga at 1.88 Å (4 O), Zn at 2.27 Å (4 O), In at 2.46 Å (6 O)", "Bader_charge_e": 0.61}], "atoms_within_3.5_Å_of_the_moving_H_xyz": "H 0.00 0.00 0.00; O 0.73 0.51 -0.42; O -1.66 -0.55 -0.42; Ga 2.24 -0.61 -0.38; In -1.09 0.70 -2.06; Zn 0.02 2.33 0.73; O 0.51 1.42 2.34; O -1.20 2.46 -0.75; O -0.05 -1.29 -2.64; O 1.86 -2.43 -0.09; In -1.40 -2.40 -1.39; Ga -3.35 -0.30 0.23; Zn 2.42 1.27 2.09; O 3.35 0.27 0.76", "imaginary_wavenumber_cm⁻¹": 86, "over_the_lowest_site_eV": {"r²SCAN": 1.28, "HSE06": 1.3, "DD-PBE0": 1.38, "HISS": 1.55, "HSE06, relaxed": 1.3}, "prefactor_from_r²SCAN's_lowest_site_THz": {"100 °C": 0.25, "200 °C": 0.26, "300 °C": 0.26, "400 °C": 0.27}, "share_of_the_network's_resistance_in_r²SCAN": {"100 °C": "5%", "400 °C": "1%"}, "sets_the_barrier_in": ["r²SCAN"]}, {"step": "the proton moves to another O", "top": "a saddle", "sites": ["GaZn2", "GaZn2"], "H_moves_Å": 1.06, "film's_change": {"furthest_move": "Zn by 0.63 Å", "move_over_0.5_Å": "1 Zn", "bonds_broken": "1 Zn–O"}, "hydrogen": [{"nearest_O_Å": 1.177, "next_O_Å": 1.26, "between_those_O_Å": 2.38, "nearest_O's_metals": "Ga at 1.82 Å (4 O), Zn at 1.91 Å (4 O), Zn at 2.45 Å (4 O)", "Bader_charge_e": 0.62}], "atoms_within_3.5_Å_of_the_moving_H_xyz": "H 0.00 0.00 0.00; O 0.21 -0.11 1.15; O -0.04 -0.38 -1.20; Zn 1.62 -1.17 -0.54; Zn -1.26 -1.32 1.33; Ga -0.44 1.14 -2.27; Ga 0.80 0.94 2.52; O 0.90 2.21 -1.64; Zn -1.23 -1.77 -1.94; O -1.31 -2.70 -0.15; O -2.07 1.67 -1.63; O -3.03 -0.66 0.68; O 3.24 -0.69 0.30; O 1.56 -3.07 -0.13; Zn -3.31 0.40 -0.96", "imaginary_wavenumber_cm⁻¹": 799, "over_the_lowest_site_eV": {"r²SCAN": 1.26, "HSE06": 1.32, "DD-PBE0": 1.37, "HISS": 1.5, "HSE06, relaxed": 1.32}, "prefactor_from_r²SCAN's_lowest_site_THz": {"100 °C": 12.0, "200 °C": 6.8, "300 °C": 4.7, "400 °C": 3.6}, "share_of_the_network's_resistance_in_r²SCAN": {"100 °C": "1%", "400 °C": "3%"}, "sets_the_barrier_in": ["DD-PBE0", "HISS"]}], "long-range_barrier_eV": {"r²SCAN": 1.28, "HSE06": 1.34, "DD-PBE0": 1.37, "HISS": 1.5, "HSE06, relaxed": 1.33}, "its_range_across_methods": {"eV": 0.22, "percent_of_their_mean": 16}, "that_barrier_plus_the_lowest_site's_formation_energy_eV": {"r²SCAN": 0.09, "HSE06": 0.3, "DD-PBE0": 0.75, "HISS": 0.7, "HSE06, relaxed": 0.36}, "level_(+1/−1)_between_the_lowest_forms,_with_H⁻_alone_at_−1,_from_the_conduction_edge_eV": {"r²SCAN": 0.94, "HSE06": 0.8, "DD-PBE0": 0.36, "HISS": 0.51, "HSE06, relaxed": 0.76}, "that_level_with_the_lower_of_H⁻_and_a_hydroxyl_beside_two_trapped_electrons_eV": {"r²SCAN": 0.7, "HSE06": 0.5, "DD-PBE0": 0.09, "HISS": 0.31, "HSE06, relaxed": 0.47}, "methods_agree_on_that_one's_sign": true, "diffusivity": {"100 °C": {"log10_of_D_in_cm²/s": {"r²SCAN": -19.4, "HSE06": -19.0, "DD-PBE0": -19.1, "HISS": -20.4, "HSE06, relaxed": -19.6}, "range_in_decades": 1.4, "log10_of_D_at_the_edge": "the same", "proton's_over_deuteron's_in_r²SCAN": 1.3}, "200 °C": {"log10_of_D_in_cm²/s": {"r²SCAN": -15.8, "HSE06": -15.5, "DD-PBE0": -15.6, "HISS": -16.6, "HSE06, relaxed": -16.0}, "range_in_decades": 1.1, "log10_of_D_at_the_edge": "the same", "proton's_over_deuteron's_in_r²SCAN": 1.3}, "300 °C": {"log10_of_D_in_cm²/s": {"r²SCAN": -13.5, "HSE06": -13.3, "HISS": -14.2, "HSE06, relaxed": -13.6}, "range_in_decades": 0.9, "log10_of_D_at_the_edge": "the same", "proton's_over_deuteron's_in_r²SCAN": 1.3}, "400 °C": {"log10_of_D_in_cm²/s": {"r²SCAN": -11.9, "HSE06": -11.7, "DD-PBE0": -11.8, "HISS": -12.5, "HSE06, relaxed": -12.0}, "range_in_decades": 0.8, "log10_of_D_at_the_edge": "the same", "proton's_over_deuteron's_in_r²SCAN": 1.3}}, "Arrhenius_fit_of_D": {"activation_energy_eV": {"r²SCAN": 1.26, "HSE06": 1.2, "DD-PBE0": 1.21, "HISS": 1.31, "HSE06, relaxed": 1.26}, "log10_of_D0_in_cm²/s": {"r²SCAN": -2.5, "HSE06": -2.7, "DD-PBE0": -2.7, "HISS": -2.7, "HSE06, relaxed": -2.6}}, "notes": ["The defect was undone at 100 minima of charge +1, and the film gained under 0.05 eV at each.", "At 540 eV, 1 of the search's low minima became the same structure as another, which is counted once.", "At 1 of these sites and saddles the modes failed, or didn't suit a minimum or a saddle, so the others' stand in.", "The last stage ended with some hops still worth trying.", "At 2 of the converged sites and tops the run in relaxed HSE06 failed or moved away, so the HSE06 single point stands in, plus the others' mean change on relaxing."], "run_times": ["rough r²SCAN relaxations of a search, in our DFT code, 99 runs (168 atoms): 44 to 318 s each on 4 vCPUs (AMD EPYC, Intel Xeon).", "rough r²SCAN searches for saddles, from guesses or nudged elastic bands, with their descents, in our DFT code, 150 runs (169 atoms): 666 to 4,522 s each on 4 vCPUs (AMD EPYC, Intel Xeon).", "rough r²SCAN searches for saddles, from guesses or nudged elastic bands, with their descents, in our DFT code, 42 runs (169 atoms): 59 to 1,031 s each on 8 vCPUs (AMD EPYC, Intel Xeon).", "rough r²SCAN relaxations of a search, in our DFT code, 7 runs (168 atoms): 56 to 210 s each on 8 vCPUs (AMD EPYC, Intel Xeon).", "r²SCAN relaxation and single point, in our DFT code, 8 runs (169 atoms): 13 to 21 s each on one H200.", "single points in HSE06, DD-PBE0, HISS, with the search for lower states, in our DFT code, 18 runs (169 atoms): 38 to 60 s each on one H200.", "HSE06 relaxation and single point, in our DFT code, 8 runs (169 atoms): 22 to 32 s each on one H200.", "the whole cell's rough r²SCAN force constants, by finite differences, in our DFT code, 17 runs (169 atoms): 114 to 160 s each on one H200.", "r²SCAN saddle search and single point, in our DFT code, 10 runs (169 atoms): 13 to 21 s each on one H200.", "HSE06 saddle search and single point, in our DFT code, 10 runs (169 atoms): 28 to 39 s each on one H200.", "the molecule H₂ in each method, in our DFT code (2 atoms): 53 s on one H200.", "r²SCAN saddle search and single point, in our DFT code, 5 runs (169 atoms): 235 to 935 s each on 8 vCPUs (AMD EPYC, Intel Xeon).", "single points in HSE06, DD-PBE0, HISS, with the search for lower states, in our DFT code, 5 runs (169 atoms): 39 to 58 s each on one H100.", "HSE06 saddle search and single point, in our DFT code, 4 runs (169 atoms): 33 to 40 s each on one H100.", "the whole cell's rough r²SCAN force constants, by finite differences, in our DFT code, 5 runs (169 atoms): 137 to 173 s each on one H100."]}